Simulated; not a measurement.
{"formula": "Ra2La2Cu2Ti2O11", "space_group": "P4/mmm", "property": "orbital make-up of the electronic states", "method": {"name": "r²SCAN+U (U = 3 eV on Cu and 1.4 eV on Ti), with Löwdin's projections of the states", "program": "our DFT code", "known_error": "In our tests on eleven compounds of Cr to Ni, VASP's U, which acts on other orbitals than our DFT code's, gave the d states 1 to 9 points more of the valence edge, in one made the lowest empty state another band's, and moved the d states' centre up by up to 0.4 eV and the anion's p down by up to 0.6 in the five where those were compared, while another choice of orbitals often changes a share by 10 to 60% of itself."}, "notes": ["Our DFT code projects the states on free atoms' orbitals, made orthogonal by Löwdin's method, and our own script averages over energy, so counts and shares are approximate.", "A shell's centre is the mean energy of the middle 80% of its filled states, over all its element's atoms, and its marks are the means around their 10% and 90% points. Its count includes its share of the bonds, so a formally empty shell has one too.", "What a shell has below the lowest energy that is counted, as in the 2s bands of N, O and F, is left out, so its count can be short.", "Energies are from the valence-band top, and states are counted down to −12 eV. A shell may have gaps between its marks, so its centre is a mean and needn't be a level. Weight in a distant band can pull a mark far out, and the centre too.", "The U lowers the filled states of the shell that it acts on and raises the empty ones, so these figures depend on its size.", "The shares of the highest filled and the lowest empty state are means over any states that are degenerate with them. Those within 0.3 eV can differ, since a flatter band nearby can outweigh that state.", "The rest of the states lies in shells that aren't named, such as most elements' outer s, or in no orbital, as between the atoms. Most metals' empty p shells aren't projected on, so their neighbours' counts and shares take in part of that weight.", "The empty d shell of Ra is projected on for the shares, and not for the counts.", "The d shells of Ra and La are wide enough to take in part of the neighbours' states, so their weight in the filled states can be too high.", "The f shell of La is empty in the free atom, so its count is mixed in from other states, and its weight in the filled states depends much on the projection.", "The values leave out spin–orbit coupling.", "The remaining notes are on the crystal's structure and ground state.", "Nearly all the compounds of Ra from which the hull is built are copies of like elements' compounds, so a missing competing phase is likelier than usual.", "In our tests on ten oxides and oxychlorides of divalent Cu, the gap in r²SCAN with a U missed measured ones by 0.4 eV on average, and was from 1.0 too narrow to 0.4 too wide.", "r²SCAN+U can choose the wrong magnetic order, or give one to a crystal that really has none."], "caution": "The crystal's structure or ground state is in some doubt; see the notes after the results.", "values": {"filled_shells": {"La 5d": {"electrons_per_atom": 1.1, "centre_eV": -2.83, "lower_mark_eV": -4.8, "upper_mark_eV": -1.2}, "La 4f": {"electrons_per_atom": 0.2, "centre_eV": -1.66, "lower_mark_eV": -4.0, "upper_mark_eV": -0.6}, "Cu 3d": {"electrons_per_atom": 9.2, "centre_eV": -3.62, "lower_mark_eV": -5.1, "upper_mark_eV": -1.4}, "Ti 3d": {"electrons_per_atom": 1.9, "centre_eV": -3.35, "lower_mark_eV": -4.4, "upper_mark_eV": -1.7}, "O 2p": {"electrons_per_atom": 5.0, "centre_eV": -2.26, "lower_mark_eV": -4.4, "upper_mark_eV": -0.7}}, "shares_within_0.3_eV_of_the_valence_band_top_percent": {"O 2p": 75, "Cu 3d": 19, "La 4f": 1, "La 5d": 1, "the rest": 4}, "shares_within_0.3_eV_of_the_conduction_band_bottom_percent": {"Cu 3d": 66, "O 2p": 19, "La 4f": 1, "La 5d": 1, "the rest": 14}, "shares_of_the_highest_filled_state_percent": {"O 2p": 76, "Cu 3d": 19, "La 4f": 1, "La 5d": 1, "the rest": 3}, "shares_of_the_lowest_empty_state_percent": {"Cu 3d": 69, "O 2p": 14, "La 4f": 1, "La 5d": 1, "the rest": 16}}, "structure": {"cell": {"a": 3.954, "c": 16.178}, "sites": [["Ra", "2g", 0, 0, 0.2643], ["La", "1a", 0, 0, 0], ["La", "1b", 0, 0, 0.5], ["Cu", "2h", 0.5, 0.5, 0.3913], ["Ti", "2h", 0.5, 0.5, 0.1243], ["O", "1c", 0.5, 0.5, 0], ["O", "2h", 0.5, 0.5, 0.2384], ["O", "4i", 0, 0.5, 0.1123], ["O", "4i", 0, 0.5, 0.4032]], "relaxed_in": "r²SCAN+U (U = 3 eV on Cu and 1.4 eV on Ti)", "starting_structure": "a guess, made by putting other elements into another crystal's structure, with its cell estimated from like compounds, by learned potentials and a fit to DFT's volumes"}, "ground_state": {"method": "r²SCAN+U", "program": "our DFT code", "energy_above_hull_meV_per_atom": 0, "magnetic_order": "antiferromagnetic"}, "notes_on_the_results": {"notes": ["The remaining notes are on the crystal's structure and ground state.", "The electrons with a U may settle in several states, and this is the lowest that a search found in this cell."]}, "run_times": {"this_property": ["Our DFT code, r²SCAN+U single point with density of states, 2 runs (38 atoms, 75 k-points, 400-point k-mesh for the density of states, spin-polarised): 2.5 to 3.0 min each on 16 vCPUs (Intel Xeon).", "Of these, the runs added for the analysis of the shells (methods run: r²SCAN+U) used 48 vCPU-minutes.", "Of these, the runs added for the analysis of the band edges (methods run: r²SCAN+U) used 40 vCPU-minutes.", "A calculation may also rest on runs that weren't added for it."]}}